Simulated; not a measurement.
{"formula": "CsRb2Sn2F7", "space_group": "C2/m", "property": "band gap", "method": {"name": "HSE06, without phonons or spin–orbit coupling, but for the values that name the coupling", "program": "dft"}, "notes": ["The change that spin–orbit coupling makes to the gap is from HSE06 made self-consistent with it.", "Coordinates of k are in the reciprocal axes of the conventional cell."], "structure": {"cell": {"a": 6.766, "b": 7.392, "c": 11.339, "beta": 104.57}, "sites": [["Cs", "2a", 0, 0, 0], ["Rb", "4i", 0.1364, 0, 0.3562], ["Sn", "4i", 0.4288, 0, 0.7906], ["F", "2b", 0, 0.5, 0], ["F", "4i", 0.2445, 0, 0.6003], ["F", "8j", 0.2177, 0.1911, 0.8096]], "relaxed_in": "r²SCAN", "starting_structure": "a calculated one from the Alexandria database"}, "values": {"band_gap_eV": 4.18, "gap_type": "indirect", "valence_top_at": "zone-boundary point k = (0, 1, 0)", "conduction_bottom_at": "Γ", "least_direct_gap_eV": 4.46, "least_direct_gap_at": "zone-boundary point k = (0, 1, 0)", "band_gap_with_spin_orbit_eV": 4.18, "least_direct_gap_with_spin_orbit_eV": 4.42}, "ground_state": {"method": "r²SCAN", "program": "dft", "energy_above_hull_meV_per_atom": 57, "band_gap_eV": 3.61, "band_gap_with_spin_orbit_eV": 3.6, "magnetic_order": "none"}, "notes_on_the_results": {"on_the_method": {"known_error": "In our tests on ten ionic halides to which it gave 4 to 6 eV, HSE06 was 1.1 to 2.6 eV narrower than the measured band gap."}}, "run_times": {"this_property": ["HSE06 single point with band energies, 2 runs (12 atoms): 15 s (18 k-points, bands at 1 k-point) and 24 s (30 k-points, bands at 5 k-points) on 16 vCPUs (Intel Xeon).", "HSE06+SOC single point with band energies (12 atoms, 18 k-points, bands at 1 k-point): 56 s on 16 vCPUs (Intel Xeon).", "Together these used 25 vCPU-minutes."]}}